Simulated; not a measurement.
{"formula": "Li4InAsO6", "space_group": "C2", "property": "point defect", "of": {"defect": "Cr on Li's site", "site_is_one_of": [["Li", "2a", 0, 0, 0], ["Li", "2a", 0, 0.2927, 0], ["Li", "2a", 0, 0.6666, 0], ["Li", "2b", 0, 0.819, 0.5]]}, "method": {"name": "HSE06 supercell at one k-point, with the atoms held where r²SCAN left them after a search in PBEsol, and corrected for its size", "program": "VASP 6.6.1, with our DFT code for the band gap and the permittivities, and pydefect 0.10.1 for the correction", "known_error": "Twelve levels of V to Ni in five semiconductors, none an oxide or halide, lay 0.2 eV too near the valence band on average and up to 0.75."}, "notes": ["Charges from +5 to −3 were calculated, in a supercell of 96 atoms whose images lie 10.2 Å apart. There, at one mean-value k-point, away from Γ, VASP relaxed 57 defect structures with PBEsol, and then, with r²SCAN, the best at each charge that the defect held. A relaxation stops, often at its first step in the second functional, once it is predicted to gain under 4 meV more in the first or 8 meV in the second, and that gain is counted. One that runs out of steps may have up to 50 meV left. The size correction (after Kumagai and Oba) uses a static permittivity of 12.1 to 18.3 by axis. Of the four sites that Li has, only three were calculated.", "Only the nearest neighbours are listed, so longer bonds may be left out.", "The remaining notes are on the crystal's structure and ground state.", "The gap in r²SCAN is typically 20 to 30% too narrow, by our tests."], "caution": "Some of these results are doubtful; see the notes after them.", "values": {"stable_charges": null, "transition_levels": null}, "structure": {"cell": {"a": 5.172, "b": 9.079, "c": 5.083, "beta": 109.05}, "sites": [["Li", "2a", 0, 0, 0], ["Li", "2a", 0, 0.2927, 0], ["Li", "2a", 0, 0.6666, 0], ["Li", "2b", 0, 0.819, 0.5], ["In", "2b", 0, 0.4836, 0.5], ["As", "2b", 0, 0.152, 0.5], ["O", "4c", 0.218, 0.0094, 0.729], ["O", "4c", 0.2222, 0.1524, 0.2791], ["O", "4c", 0.2166, 0.2977, 0.7289]], "relaxed_in": "r²SCAN", "starting_structure": "a calculated one from the Open Quantum Materials Database"}, "ground_state": {"method": "r²SCAN", "program": "our DFT code", "energy_above_hull_meV_per_atom": 89, "magnetic_order": "none"}, "notes_on_the_results": {"notes": ["The defect's levels aren't settled, since at a charge of +5 a run didn't finish or didn't settle. The study goes on without counting those runs of the defect, so none of the numbers below is settled.", "VASP then ran HSE06 on ten of the defect's structures and on the perfect cell, with the atoms held. Those are the states that were stable in r²SCAN or might become so, with any other spin that lay lowest in PBEsol but that neither of the two could hold, and the hybrid hasn't tested any other charge. The valence-band top is the perfect cell's highest level, moved by r²SCAN's step from its k-point to the true top, and the gap of 4.9 eV is HSE06's by our DFT code.", "As the Fermi level rises through the gap, the defect's charge goes from +2 to −2. (+2/−2) lies 3.84 eV above the valence-band top and 1.05 eV below the conduction-band bottom. It takes more than one electron at once (negative U), and there the charge +1 lies 0.11 eV higher, 0 lies 0.62 eV higher and −1 lies 0.22 eV higher.", "Counting from the valence-band top, the study from r²SCAN's energies, in the same gap, has (+3/+2) at 0.39 eV; (+2/+1) at 3.74 eV; (+1/−2) at 3.79 eV.", "At a charge of +2, with three unpaired electrons and 95% of the atoms' spin on one Cr, it has 6 O at 2.02 Å, where Li had 6 O at 2.14 to 2.18 Å. At a charge of −2, with three unpaired electrons and 97% of the atoms' spin on one Cr, it has 6 O at 1.98 to 2.08 Å, where Li had 6 O at 2.14 to 2.18 Å.", "In HSE06 some of the charge is in a band at a charge of +5, so that state is left out.", "At a charge of +5, +3, +1 and −3 at least one starting structure didn't settle, or rearranged the whole cell, and is left out. It didn't settle on every site, so a lower one may have been missed. Where Cr has a partly filled d or f shell, its levels are less sure, since its structures and spins come from semilocal functionals, and a hybrid too can misplace such a shell."]}, "run_times": {"this_property": ["Our DFT code, r²SCAN single point (12 atoms, 100 k-points): 17 s on 4 vCPUs (Intel Xeon).", "Our DFT code, HSE06 single point with band energies (12 atoms, 48 k-points, bands at 1 k-point): 2.2 min on 16 vCPUs (Intel Xeon).", "Our DFT code, r²SCAN single point with band energies (12 atoms, 192 k-points, bands at 4 k-points): 28 s on 4 vCPUs (Intel Xeon).", "Our DFT code, r²SCAN DFPT Γ-point phonons, permittivity and Born charges with their ground state (12 atoms, 100 k-points, further k-points of its own for the field's response): 37 s on 16 vCPUs (Intel Xeon).", "pydefect, finite-size charge corrections, 66 runs: 2 to 4 s each on 4 vCPUs, summing to 2.8 min.", "Its runs, timed or not, include those on the perfect crystal, and the semilocal search for the defect's structures."]}}